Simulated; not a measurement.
{"property": "capture of carriers at a defect's level", "host": "4H-SiC", "formula": "SiC", "space_group": "P6_3mc", "defect": "B on a site of C next to Ge on a site of Si", "symbol": "B_C–Ge_Si", "level": "(0/-1)", "lies_on": "the hexagonal site of Si and the quasi-cubic site of C", "series": ["Capture at the levels of B_C–Ge_Si in 4H-SiC", "Capture at the (0/-1) level of B_C in 4H-SiC, alone and with a neighbouring defect", "Capture at the (0/-1) level of Ge_Si in 4H-SiC, alone and with a neighbouring defect"], "method": "Every value is calculated by DFT, and not measured, in our plane-wave PAW DFT code. Each is under its method's name: the screened hybrid HSE06; DD-r²SCAN, which is r²SCAN with a share of 1/ε∞ = 0.151 of unscreened exact exchange; the middle-range hybrid HISS; or plain r²SCAN, whose gap is too narrow. The cell has 160 sites, on r²SCAN's lattice, with a shifted 2×2×2 k-mesh and smooth cutoffs centred on 390 eV (HSE06, DD-r²SCAN, HISS and r²SCAN). Each charge's start came from a search of many sites, shapes and spins in r²SCAN and HSE06, on an earlier build. HSE06 relaxed those starts. To find two states that a downhill path joins, one charge's structure is then given the other charge and relaxed. Each method relaxed both states at those spins, and followed each along the line through the minima, with closed shells kept unpolarised. Lower electronic states were searched for at both minima's structures, and not at the other points. The points take a looser SCF tolerance than the default, which moved a test's energy by under 0.2 meV. Where the carrier leaves its orbital on the defect, the difference of the two curves is extended as a straight line. Levels have Kumagai and Oba's correction (Phys. Rev. B 89, 195205), and count from that method's own band edges. The ions beyond the cell are added, as a second vibration that a point charge displaces, to the relaxation energies, Huang–Rhys factors, light, barriers and cross-sections. Cross-sections follow Alkauskas, Yan and Van de Walle (Phys. Rev. B 90, 075202), on each method's anharmonic curves. All take HSE06's electron–phonon coupling with the bands within 26 meV of the edge, uncorrected for the cell's charge, and a point charge's Sommerfeld factor at HSE06's harmonic mean mass. That analysis is by our own code. There is no spin–orbit coupling, dispersion term, vibrational entropy or narrowing of the gap by vibrations.", "lab_check": {"result": "This kind missed most of the marks that were set before it was compared with measurements. Only its levels passed. The figures are HSE06's, mostly for Si, Ge and GaN, and no gate oxide or silicon nitride was checked.", "levels": "Passed in HSE06 and DD-r²SCAN, and missed in the other two. 55 of 57 were found, and missed by 0.13 eV on average (10% of the gap), and by up to 0.67. DD-r²SCAN's missed by 0.13, HISS's by 0.18 and r²SCAN's by 0.28. Differences within a host missed by 0.14 eV, which is 90% of their mean size, though those over 0.2 eV had the right sign in 93% of pairs. The only three in oxides (Ga₂O₃ and ZnO) were all about 0.4 eV too shallow (34 to 71% of their depth). HSE06's gaps of GaN and AlN are 8% too narrow, and the other hybrids' 5 to 16% too wide. Oxides' gaps may be further off.", "relaxation_energies": "Missed. 20 were too large by 0.17 eV on average (53% of the measured mean), as an offset and not a factor, and the other hybrids' were larger still. In GaN about 0.07 eV of that comes from how the measured ones are defined. Changes within a host were good to 28%, and those over 0.1 eV had the right sign in 96% of pairs. Ten phonon energies were 37% too low, largely as they leave out the ions beyond the cell.", "light": "Missed. All 16 energies were too low, by 0.45 eV on average (17%; DD-r²SCAN's missed by 12% and HISS's by 11%) and by up to 1.3 in ZnO, though changes over 0.2 eV within a host all had the right sign. Ten widths in GaN were within 11% on average, but their order was unreliable.", "cross_sections": "Missed badly. 30 of 44 got a value. The 16 that release under three times their relaxation energy were off by a median factor of 10, and by up to 10⁵. The other 14 were off by a median factor of about 6,000, and by up to 10¹⁰ or more, nearly all too low, as were all 7 at attractive centres.", "barriers": "Missed. The cross-sections' own had a value for only 11, which missed by 0.02 eV on average, or as much as their size. Of the 16 classical barriers on the curves, 8 were under 0.1 eV, and the rest were 0.12 to 2.3 eV. So a high barrier or a small cross-section here doesn't show that the real capture is slow."}, "known_error": "A random sample, of 69 levels of 25 defects, was repeated in HSE06 in a cell about twice as large, at one k-point. In gaps over 2 eV the levels moved by 0.3% of the gap on average, the relaxation energies by 1.5% of their mean and the barriers by 5% of theirs. In narrower gaps those were 1.3%, 7% and 27%, the last mostly in a few cases. Cross-sections typically moved under twofold, but at worst by over 10⁵ (in Ge). By the later, fuller set of those repeats, about one in nine distances between the minima, and one in seven Huang–Rhys factors, moved by 10% or more. Searching 26 crossings in all coordinates changed their barriers by about 20% of their mean, and lowered 5 by over 0.1 eV. In a small cell, VASP's HSE06 repeated 172 sums of the two relaxation energies to 0.3% of their mean in the wider gaps, and to 0.5% in the narrower. In one more it ended in another electronic state, and was 55% higher. A barrier that rests on an extended curve is rough. Searching 61 defects again, with three times the random moves, found a lower state at 7 of their 183 stable charges (4%).", "definitions": "Q is the mass-weighted distance along the straight line from the higher charge's minimum (x = 0) to the lower's (x = 1). A charge's relaxation energy is its energy at the other's structure above its own minimum. Its phonon energy is from the cell's curvature along Q about that minimum, and its Huang–Rhys factor counts the phonons in its relaxation. A barrier on the curves is the least classical energy at which the two states meet, with the carrier at its band's edge. Tunnelling or a crossing off the line can make a real activation energy far lower, and a repulsive centre's field adds to it. Marcus's is (released − λ)²/4λ, for the mean relaxation energy λ, where the two are within twofold. A capture is inverted if it releases more than the final charge's relaxation energy. Light's energies are vertical ones, between the level and that band's edge. They're given where they lie in the gap and both charges keep the carrier on the defect, and don't show that it glows. A width is at half height, for a Gaussian. It takes one vibration along the line for all those in the cell, and so is narrower than they would give wherever soft and stiff ones both take part. A cross-section is for direct capture by many phonons alone, into one final structure, and is the coefficient over √(3kT/m), with the density-of-states mass. It leaves out capture through excited or hydrogen-like states, other vibrations, Auger capture and light, so a real one can be far larger. The carrier is taken to be in its band, though many oxides trap holes by themselves. A host's atom between the sites, with an empty site beside it, has sometimes just swung aside by about 1 Å, with its bonds whole. A small v is a vacancy.", "band_gap_eV": {"HSE06": 3.14, "DD-r²SCAN": 3.5, "HISS": 3.68, "r²SCAN": 2.61}, "level_above_valence_band_eV": {"HSE06": 0.61, "DD-r²SCAN": 0.76, "HISS": 0.82, "r²SCAN": 0.37}, "distance_between_the_minima_u½Å": {"HSE06": 0.85, "DD-r²SCAN": 0.86, "HISS": 0.9, "r²SCAN": 0.7}, "longest_move_of_an_atom_Å": {"HSE06": 0.07, "DD-r²SCAN": 0.07, "HISS": 0.08, "r²SCAN": 0.05}, "part_of_each_relaxation_energy_from_ions_beyond_the_cell_eV": 0.09, "states": [{"charge": 0, "net_spin_μB": 1, "structure_in_HSE06": "One B lies on a 4-fold site of C, with 3 Si at 1.92 to 2.01 Å and 1 Ge at 1.99 Å. One Ge lies on a 4-fold site of Si, with 3 C at 1.94 to 1.99 Å and 1 B at 1.99 Å. Those two atoms are 1.99 Å apart.", "relaxation_is_a_rough_one_from_an_extended_curve_in": "r²SCAN", "relaxation_energy_eV": {"HSE06": 0.32, "DD-r²SCAN": 0.34, "HISS": 0.42, "r²SCAN": 0.21}, "phonon_energy_meV": {"HSE06": 54, "DD-r²SCAN": 54, "HISS": 59, "r²SCAN": 50}, "Huang_Rhys_factor": {"HSE06": 5.1, "DD-r²SCAN": 5.3, "HISS": 6.4, "r²SCAN": 3.2}}, {"charge": -1, "net_spin_μB": 0, "structure_in_HSE06": "One B lies on a 4-fold site of C, with 3 Si at 1.90 to 1.91 Å and 1 Ge at 1.95 Å. One Ge lies on a 4-fold site of Si, with 1 B at 1.95 Å and 3 C at 1.97 to 1.98 Å. Those two atoms are 1.95 Å apart.", "relaxation_energy_eV": {"HSE06": 0.4, "DD-r²SCAN": 0.41, "HISS": 0.5, "r²SCAN": 0.3}, "phonon_energy_meV": {"HSE06": 62, "DD-r²SCAN": 62, "HISS": 68, "r²SCAN": 61}, "Huang_Rhys_factor": {"HSE06": 5.8, "DD-r²SCAN": 6.0, "HISS": 6.8, "r²SCAN": 4.2}}], "electron_capture": {"reaction": "B_C–Ge_Si(0) + e⁻ → B_C–Ge_Si(-1)", "centre": "neutral", "energy_released_eV": {"HSE06": 2.53, "DD-r²SCAN": 2.74, "HISS": 2.86, "r²SCAN": 2.24}, "barrier_on_the_curves_eV": {"DD-r²SCAN": "over 2.5"}, "Marcus's_barrier_eV": {"HSE06": "over 2.5", "DD-r²SCAN": "over 2.5", "HISS": "over 2.5", "r²SCAN": "over 2.5"}, "emitted_light_eV": {"HSE06": 2.13, "DD-r²SCAN": 2.33, "HISS": 2.35, "r²SCAN": 1.94}, "its_width_at_0_K_eV": {"HSE06": 0.41, "DD-r²SCAN": 0.42, "HISS": 0.47, "r²SCAN": 0.38}, "absorbed_light_that_frees_the_carrier_eV": {"HSE06": 2.85, "DD-r²SCAN": 3.08, "HISS": 3.28}, "doubts_on_the_cross_section": "In HSE06 the capture releases over three times its relaxation energy, where one vibration gives far too little, and other routes usually take over. The coupling along the line is very weak, as it is where symmetry forbids it, so other vibrations, or a band just past the edge, may carry the capture.", "direct_multiphonon_cross_section_at_300_K_cm²": {"HSE06": "under 1e-24", "DD-r²SCAN": "under 1e-24", "HISS": "under 1e-24", "r²SCAN": "under 1e-24"}, "in_HSE06": {"coupling_eV_per_u½Å": 0.0009, "coupling_taken_at": "B_C–Ge_Si(-1)", "Sommerfeld_factor_at_300_K": 1.0}}, "hole_capture": {"reaction": "B_C–Ge_Si(-1) + h⁺ → B_C–Ge_Si(0)", "centre": "attractive", "energy_released_eV": {"HSE06": 0.61, "DD-r²SCAN": 0.76, "HISS": 0.82, "r²SCAN": 0.37}, "barrier_rests_on_an_extended_curve_in": "HSE06, DD-r²SCAN, HISS and r²SCAN", "barrier_on_the_curves_eV": {"HSE06": 0.09, "r²SCAN": 0.03}, "Marcus's_barrier_eV": {"HSE06": 0.04, "DD-r²SCAN": 0.1, "HISS": 0.07, "r²SCAN": 0.01}, "emitted_light_eV": {"HSE06": 0.29, "DD-r²SCAN": 0.42, "HISS": 0.4}, "absorbed_light_that_frees_the_carrier_eV": {"HSE06": 1.01, "DD-r²SCAN": 1.17, "HISS": 1.33, "r²SCAN": 0.67}, "doubts_on_the_cross_section": "A value over 2.6e-14 cm² passes what s-wave scattering allows at 300 K, so it only shows that the capture is very fast.", "direct_multiphonon_cross_section_at_300_K_cm²": {"HSE06": 2.3e-13, "DD-r²SCAN": 7e-14, "HISS": 1e-13, "r²SCAN": 3.9e-13}, "its_range_among_the_hybrids_in_decades": 0.5, "in_HSE06": {"coupling_eV_per_u½Å": 0.13, "coupling_taken_at": "B_C–Ge_Si(0)", "Sommerfeld_factor_at_300_K": 13.0, "coefficient_at_300_K_cm³_per_s": 2.1e-06, "cross_section_cm²": {"150 K": 4.1e-13, "450 K": 1.8e-13}, "its_activation_energy_near_300_K_eV": -0.02}}, "agreement_between_methods": {"the_level_lies": {"in the gap's lower half": "HSE06, DD-r²SCAN, HISS and r²SCAN"}, "the_lower_barrier_on_the_curves_is": {"the hole's": "HSE06, DD-r²SCAN, HISS and r²SCAN"}, "the_electron's_capture_is": {"inverted": "HSE06, DD-r²SCAN, HISS and r²SCAN"}, "the_hole's_capture_is": {"inverted": "HSE06, DD-r²SCAN, HISS and r²SCAN"}, "range_of_λ_among_the_hybrids_as_percent_of_its_mean": 25}, "atoms_in_HSE06": {"orbital_that_takes_the_carrier": "By Löwdin's projections at x = 0.5 and one k-point, which can make like atoms differ, it has 27% on B1 (mostly p), 11% on Si3 (mostly p), 8% on C3 (mostly p), 7% on C4 (mostly p) and 5% on Ge1 (mostly p), and 8% on the half of the atoms that is furthest from the defect.", "bonds_and_near_distances_that_change_most_Å_from_0_to_-1": ["Si3–B1 2.011 → 1.902", "Si4–C4 1.900 → 1.859", "Si3–C6 1.872 → 1.911", "B1–Ge1 1.989 → 1.951", "Si3–C5 1.871 → 1.903", "C1–Ge1 1.945 → 1.971"], "columns": "atom | place at x = 0, in Å from the defect's middle | move to x = 1, in Å | moments at x = 0 and 1, in μB | Bader charges likewise", "nearest_atoms": ["B1 | -0.83 0.42 -0.36 | 0.02 0.05 0.04 | 0.23 0.00 | -2.02 -2.32", "Ge1 | 0.83 -0.42 0.36 | -0.04 -0.03 -0.03 | 0.07 0.00 | 1.29 1.24", "Si1 | -2.38 -0.46 0.35 | 0.04 0.00 -0.02 | 0.03 0.00 | 2.72 2.70", "Si2 | -0.77 0.46 -2.28 | 0.00 -0.01 0.05 | 0.03 0.00 | 2.75 2.72", "C1 | 2.41 0.48 -0.33 | -0.01 -0.01 0.00 | 0.01 0.00 | -2.56 -2.58", "C2 | 0.79 -0.44 2.31 | 0.00 -0.01 -0.01 | 0.01 0.00 | -2.56 -2.58", "C3 | 0.78 -2.28 -0.33 | 0.01 -0.02 0.00 | 0.07 0.00 | -2.51 -2.59", "Si3 | -0.74 2.29 0.37 | -0.03 -0.04 -0.03 | 0.14 0.00 | 2.63 2.71", "C4 | -2.31 3.10 -0.31 | -0.01 0.04 0.01 | 0.07 0.00 | -2.80 -2.87", "C5 | 0.79 3.12 -0.31 | 0.00 0.02 0.01 | 0.03 0.00 | -2.84 -2.86", "C6 | -0.76 2.23 2.24 | 0.00 0.01 0.01 | 0.03 0.00 | -2.84 -2.86", "Si4 | -2.30 4.89 0.33 | -0.01 0.00 0.00 | 0.02 0.00 | 2.84 2.86"]}, "curves_in_HSE06": {"columns": "x | Q in u½Å | the cell's energy in eV above its own minimum, of B_C–Ge_Si(0) | of B_C–Ge_Si(-1). Brackets mark a point that the curve leaves out, as one charge's electrons are changing their state there or before it, and a dash one that wasn't obtained.", "points": ["-3.28 | -2.77 | 2.590 | 4.893", "-2.39 | -2.02 | 1.394 | 3.197", "-1.56 | -1.32 | 0.598 | 1.889", "-0.76 | -0.64 | 0.142 | 0.924", "0.00 | 0.00 | 0.000 | 0.310", "0.25 | 0.21 | 0.015 | 0.176", "0.50 | 0.42 | 0.061 | 0.079", "0.75 | 0.63 | 0.135 | 0.020", "1.00 | 0.85 | 0.235 | 0.000", "1.66 | 1.41 | (0.474) | 0.147", "2.33 | 1.97 | – | 0.613", "2.99 | 2.53 | – | 1.415", "3.66 | 3.09 | – | 2.618"]}, "host_crystal": {"primitive_cell_Å": ["3.0779 0.0000 0.0000", "-1.5390 2.6655 0.0000", "0.0000 0.0000 10.0772"], "supercell_matrix": [[0, 4, 0], [2, -1, -1], [-5, -2, 0]], "nearest_image_Å": 12.3, "means_over_directions_in_r²SCAN": {"optical_permittivity": 6.64, "static_permittivity": 10.0, "mean_longitudinal_optical_phonon_meV": 121}, "masses_of_one_band_and_valley_in_HSE06": {"electron": {"density_of_states": 0.35, "harmonic_mean": 0.34}, "hole": {"density_of_states": 1.6, "harmonic_mean": 0.68}}}, "run_times": ["HSE06 relaxation and search for lower electronic states in our DFT code, 3 runs (160 atoms): 20 to 31 s each on one H100.", "HSE06 in our DFT code: both charges' relaxations, the points of both curves, and the searches for lower electronic states (160 atoms): 169 s on one H100.", "HSE06 relaxation of the perfect supercell, and band edges in the primitive cell, in our DFT code (160 atoms): 12 s on one H200.", "HSE06 electron–phonon couplings with the band edges in our DFT code (160 atoms): 106 s on one H100.", "DD-r²SCAN in our DFT code: both charges' relaxations, the points of both curves, and the searches for lower electronic states (160 atoms): 235 s on one H100.", "DD-r²SCAN relaxation of the perfect supercell, and band edges in the primitive cell, in our DFT code (160 atoms): 15 s on one H100.", "HISS in our DFT code: both charges' relaxations, the points of both curves, and the searches for lower electronic states (160 atoms): 257 s on one H100.", "HISS relaxation of the perfect supercell, and band edges in the primitive cell, in our DFT code (160 atoms): 33 s on one H200.", "r²SCAN in our DFT code: both charges' relaxations, the points of both curves, and the searches for lower electronic states (160 atoms): 856 s on 32 vCPUs (Intel Xeon 6975P-C).", "r²SCAN relaxation of the perfect supercell, and band edges in the primitive cell, in our DFT code (160 atoms): 17 s on 32 vCPUs (AMD EPYC)."]}